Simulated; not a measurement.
{"formula": "Ba4MgAu", "space_group": "P-1", "property": "vacancy", "of": {"defect": "Ba vacancy", "charge": 0}, "method": {"name": "r²SCAN supercell, relaxed in a fixed cell", "program": "dft", "known_error": "In 25 pure metals the vacancy's energy was 0.3 eV from the measured one on average and up to 1.1 eV off; no alloy or metallic compound was checked, and of magnetic compounds only two oxides, whose O vacancies were 0.3 and 0.9 eV too high."}, "notes": ["An element's sites are numbered in the order in which the structure lists them.", "The values leave out spin–orbit coupling."], "caution": "The crystal's structure or ground state is in some doubt; see the notes after the results.", "values": {"formation_energy_with_its_atom_put_in_its_element_eV": null, "element_as": null, "change_of_net_moment_muB": null}, "structure": {"cell": {"a": 7.737, "b": 8.46, "c": 9.626, "alpha": 107.17, "beta": 100.66, "gamma": 104.8}, "sites": [["Ba", "2i", 0.015, 0.3791, 0.2545], ["Ba", "2i", 0.1318, 0.8684, 0.2334], ["Ba", "2i", 0.3901, 0.3288, 0.6369], ["Ba", "2i", 0.4201, 0.2141, 0.0196], ["Mg", "2i", 0.3495, 0.8634, 0.6156], ["Au", "2i", 0.2232, 0.5097, 0.0118]], "relaxed_in": "r²SCAN", "starting_structure": "a calculated one from the Alexandria database"}, "ground_state": {"method": "r²SCAN", "program": "dft", "energy_above_hull_meV_per_atom": 46, "magnetic_order": "ferromagnetic", "kind_of_order_is_decided_in_this_method": false}, "notes_on_the_results": {"notes": ["Its energy isn't settled. Of the 33 atoms over 5.7 Å away, it moves 1 by more than the 0.5 Å that is allowed. The largest such move is Mg's 0.51 Å, so the supercell may be too small for it, or the crystal unstable. In a supercell of 48 atoms that repeats every 12.8 Å, the calculation gave 0.69 eV for the vacancy on Ba4, against bcc Ba (space group Im-3m). Relaxed again without the vacancy, the supercell stays 0.15 eV above the undistorted crystal, so the vacancy is set against the undistorted one, with only 0.05 eV taken off for that. The cell's net moment changed by −1.86 μB. A lone vacancy's energy in this crystal may be very different, so nothing here counts as a value. A learned potential (PET-OMat) gave DFT its first guess.", "The remaining notes are on the crystal's structure and ground state.", "The crystal's relaxation moved far from the starting structure.", "The crystal's relaxation began in space group C2/c with 12 atoms in the primitive cell, and didn't keep that symmetry.", "The magnetic order is undecided, since a rougher run with opposed spins, which are slight within the atomic spheres, ended near or below parallel spins and wasn't followed up. DFT often gives a metal weak moments that the real one lacks, so this one's may not be real."]}, "run_times": {"this_property": ["The learned potential PET-OMat, relaxations of a supercell with a vacancy (47 atoms, 4 defect positions): 84 s on 16 vCPUs (AMD EPYC).", "r²SCAN relaxation in a fixed cell, 10 runs (12 k-points, spin-polarised): from 12 min (47 atoms, 7 steps) to 1.9 h (47 atoms, 32 steps) on 16 vCPUs, summing to 8.6 h.", "r²SCAN single point, 11 runs (spin-polarised): from 94 s (12 atoms, 48 k-points) to 2.9 h (47 atoms, 80 k-points) on 16 vCPUs, summing to 8.9 h.", "Together these used 281 vCPU-hours.", "Its runs, timed or not, include those on the perfect crystal, but not any shared ones behind its element's energy."]}}